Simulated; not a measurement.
{"material": "amorphous Hf₆₄La₃₆ oxynitride with 28% N", "nominal_atomic_percent": {"Hf": 24.65, "La": 13.86, "N": 17.22, "O": 44.27}, "how_its_cells_were_made": "The learned potential PET-MAD-S 1.6 cooled 6 melts of about 102 atoms (starting temperature 4400 to 4500 K) at 97 to 300 K/ps, with its pressure corrected to DFT's, to 45% of their starting temperature, and then to 300 K in a few ps. VASP, in r²SCAN+rVV10 without spin, then relaxed each glass's atoms and volume at 0 K. Springs kept the hot anions from pairing. So fast a quench leaves more disorder than a real glass has, and the composition may really crystallise or unmix.", "cells": 6, "density": {"method": "The volume that VASP's r²SCAN+rVV10 gave after the learned potential's quench.", "known_error": "It was 4% from the measured density (root mean square) in 45 oxide glasses and dense films.", "g_per_cm3": 8.31}, "thermal_conductivity": {"method": "Calculated by the harmonic theory of Allen and Feldman, in r²SCAN+rVV10 without spin, by our plane-wave PAW DFT code. That relaxed each cell's atoms again at its volume, to 0.003 eV/Å, and found its force constants by perturbation theory, at 500 eV and Γ. They were interpolated to 4×4×4 wavevectors, with the long-ranged forces of the Born charges. A mode's diffusivity sums its couplings to the others by the heat flux, and we gave that sum's delta function a Gaussian's standard deviation of 0.92 to 0.96 meV, which is four spacings of the lower half of the modes. The modes have Bose–Einstein statistics, and the structure is frozen at every temperature. Anharmonicity, the long free paths of sound waves, any electrons' heat and a film's interfaces are left out.", "known_error": "It usually reads low, and it failed its check on films. For about 55 bulk oxide glasses at room temperature, it gave a median 0.8 of the measured value, and 0.65 to 1.1 for eight in ten. About a quarter of those were measured as diffusivities, which we multiplied by our own heat capacities. For 19 oxide and nitride films the median was 0.8 too, but that range was 0.5 to 1.6, and it predicted the changes between one laboratory's films no better than assuming none. In–Zn and In–Ga–Zn oxides read 0.45 to 0.75, and no oxide of Hf or Zr could be checked. Other temperatures are nearly unchecked, and the cold values can be much lower still, as Si₃N₄'s was at 100 K.", "numerical_tests": "In tests on three to fourteen oxide cells each, other k-points, a higher cutoff or HSE06 moved the value at 300 K by under 2%. Twice the atoms moved Al₂O₃'s by 2%, and SiO₂'s by −1 ± 8%. VASP's force constants, with our own sum, agreed within 3% in two cells.", "cautions": ["Some of these results are doubtful; see the notes after them."], "at_300_k_w_per_m_k": 0.741, "its_standard_error_over_the_cells": 0.005, "by_cell_at_300_k_w_per_m_k": {"1": 0.744, "2": 0.733, "3": 0.747, "4": 0.73, "5": 0.732, "6": 0.758}, "thermal_diffusivity_at_300_k_mm2_per_s": 0.328, "by_temperature_w_per_m_k": {"100 K": 0.404, "150 K": 0.533, "200 K": 0.627, "250 K": 0.694, "300 K": 0.741, "400 K": 0.798, "500 K": 0.83, "600 K": 0.848}, "notes_on_the_results": {"cautions": ["In cell 2, some interpolated modes away from Γ are imaginary, and are left out."]}}, "minimum_thermal_conductivity": {"method": "Cahill and Pohl's formula, for comparison, with the speeds of sound from Voigt's averages of VASP's r²SCAN+rVV10 elastic constants. For those a learned potential proposed how the ions follow a strain.", "known_error": "For about 75 oxides and nitrides, the value at 300 K was a median 1.0 times the measured one, and 0.7 to 1.6 for eight in ten. Such cells' Young's moduli average about a fifth under the measured ones, so the speeds are probably a tenth low.", "longitudinal_and_transverse_speeds_km_per_s": [4.48, 2.27], "at_300_k_w_per_m_k": 0.78, "at_high_temperature_w_per_m_k": 0.84}, "thermodynamics": {"method": "Our harmonic sums over the same r²SCAN+rVV10 modes of our DFT code, at constant volume.", "known_error": "They weren't checked against measurements. They leave out anharmonicity, expansion, the glass transition and the configurational entropy.", "heat_capacity_j_per_g_k": {"100 K": 0.129, "150 K": 0.182, "200 K": 0.222, "250 K": 0.251, "300 K": 0.272, "400 K": 0.298, "500 K": 0.312, "600 K": 0.321}, "vibrational_entropy_at_300_k_j_per_k_and_mole_of_atoms": 23.2, "zero_point_energy_mev_per_atom": 60.5}, "vibrations": {"method": "Our sums over the same harmonic r²SCAN+rVV10 modes and Allen–Feldman diffusivities of our DFT code, with the cells pooled. A participation ratio is 1 where all atoms share a mode's energy equally.", "known_error": "They weren't checked against measurements. In four cells of various glasses, VASP's wavenumbers agreed within about 5 cm⁻¹ (root mean square). So small a cell describes the lowest band poorly, and overstates a localised mode's participation ratio.", "columns": ["per cent of the modes", "their mean diffusivity in mm²/s", "per cent of the conductivity at 300 K", "their mean participation ratio at Γ", "per cent of the infrared intensity at Γ, by the Born charges of every cell"], "by_wavenumber_per_cm": {"0 to 50": [2.9, 0.686, 7.6, 0.21, 0.3], "50 to 100": [10.8, 0.455, 18.7, 0.26, 1.3], "100 to 150": [12.4, 0.377, 17.4, 0.29, 2.5], "150 to 200": [10.4, 0.295, 11.1, 0.33, 4.8], "200 to 250": [8.1, 0.216, 6.1, 0.33, 6.6], "250 to 300": [6.7, 0.226, 5.0, 0.28, 13.7], "300 to 350": [6.8, 0.286, 6.2, 0.28, 16.5], "350 to 400": [6.4, 0.315, 6.0, 0.28, 13.5], "400 to 450": [6.5, 0.301, 5.4, 0.28, 11.2], "450 to 500": [6.7, 0.303, 5.2, 0.26, 8.5], "500 to 550": [6.0, 0.296, 4.1, 0.26, 6.4], "550 to 600": [4.6, 0.301, 3.0, 0.24, 4.9], "600 to 650": [3.3, 0.314, 2.0, 0.23, 4.1], "650 to 700": [3.0, 0.252, 1.3, 0.2, 2.0], "700 to 750": [2.4, 0.169, 0.6, 0.13, 1.4], "750 to 800": [1.6, 0.073, 0.2, 0.08, 1.1], "800 to 850": [1.0, 0.054, 0.1, 0.04, 1.0], "850 to 900": [0.3, 0.023, 0.0, 0.02, 0.3]}}, "dielectric_response": {"method": "Perturbation theory in r²SCAN+rVV10 by our DFT code, on a shifted 2×2×2 mesh, with the ions' part from the harmonic modes at Γ. One soft mode can dominate that part in a cell, so these are medians over every cell.", "known_error": "These weren't themselves checked against measurements. In 356 oxide cells both constants were a median 2% above those of a method in VASP, whose static constant erred by about 25% against measured oxides. That one was 1.6 to 1.8 times too high for five of nine films with much La or Zr, and only 0.4 to 0.6 of the four highest measured constants, those of Nb₂O₅, SrTa₂O₆, LaLuO₃ and a bismuth borate.", "electronic_dielectric_constant": 5.09, "static_dielectric_constant": 24.4, "mean_born_charges_e": {"Hf": 4.62, "La": 4.25, "N": -3.21, "O": -2.66}}, "notes_on_the_results": {"remarks": ["1 of the 6 melts showed Bragg peaks at first, and ended amorphous only when cooled again, faster."]}, "run_times": ["r²SCAN+rVV10 relaxation, perturbation theory with a field and Allen–Feldman sums in our DFT code, 6 runs (99 to 104 atoms): 818 to 1,211 s each on 16 vCPUs (AMD EPYC)."]}